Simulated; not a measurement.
{"formula": "BiInTe2", "space_group": "R3m", "property": "point defect", "of": {"defect": "interstitial H"}, "method": {"name": "HSE06 supercell at one k-point, with the atoms held where r²SCAN+rVV10 left them after a search in PBEsol, and corrected for its size", "program": "VASP 6.6.1, with our DFT code for the band gap and the permittivities, and pydefect 0.10.1 for the correction", "known_error": "Hydrogen's levels were 0.09 eV from measured ones on average in eight semiconductors; those tests had no host whose gap r²SCAN closes."}, "notes": ["A shallow level's depth isn't the hybrid's own, since the model takes its mass and permittivity from the study in r²SCAN."], "caution": "Some of these results are doubtful; see the notes after them.", "values": {"host_band_gap_eV": 0.15, "stable_charges": [0, -1], "transition_levels": [{"charges": "0/-1", "above_valence_band_eV": 0.0, "below_conduction_band_eV": 0.15, "kind": "shallow acceptor"}]}, "structure": {"cell": {"a": 4.412, "c": 24.324}, "sites": [["Bi", "3a", 0, 0, 0], ["In", "3a", 0, 0, 0.1724], ["Te", "3a", 0, 0, 0.4075], ["Te", "3a", 0, 0, 0.5879]], "relaxed_in": "r²SCAN+rVV10", "starting_structure": "a calculated one from the Alexandria database"}, "ground_state": {"method": "r²SCAN+rVV10", "program": "our DFT code", "energy_above_hull_meV_per_atom": 90, "magnetic_order": "none"}, "notes_on_the_results": {"notes": ["The perfect crystal gains by a distortion that a defect or a carrier set off in another calculation, so it is probably unstable at 0 K, and these numbers are for the undistorted form.", "Charges from +1 to −1 were calculated, in a supercell of 48 atoms whose images lie 12.3 Å apart. There, at one mean-value k-point, away from Γ, VASP relaxed 13 defect structures with PBEsol, and then, with r²SCAN+rVV10, the best at each charge that the defect held. A relaxation stops, often at its first step in the second functional, once it is predicted to gain under 4 meV more in the first or 8 meV in the second, and that gain is counted. One that runs out of steps may have up to 50 meV left. The size correction (after Kumagai and Oba) uses a static permittivity of 74 to 154 by axis, from our DFT code's perturbation theory with r²SCAN. That functional gives this crystal next to no gap, so the permittivity is a rough one, from a coarse k-mesh that avoids the points of high symmetry.", "VASP then ran HSE06 on two of the defect's structures and on the perfect cell, with the atoms held. Those are the states that were stable in r²SCAN or might become so, and the hybrid hasn't tested any other charge. The valence-band top is the perfect cell's highest level, moved by r²SCAN's step from its k-point to the true top, and the gap of 0.1 eV is HSE06's by our DFT code. Spin–orbit coupling is left out, and may narrow that gap by up to about 1 eV.", "As the Fermi level rises through the gap, the defect's charge goes from 0 to −1. (0/−1) is shallow: no deeper state of its hole was found, and a hydrogen-like model with a calculated band mass of 0.11 free-electron masses binds it by under 0.01 eV. No positive state was found to be stable in the gap.", "Counting from the valence-band top, the study from r²SCAN+rVV10's energies, in the same gap, has (0/−1) shallow, under 0.01 eV from the valence-band top by a hydrogen-like model.", "At a charge of −1, it has 3 In at 2.09 to 2.23 Å.", "Only its likeliest places were calculated, so a lower one may have been missed. With so narrow a gap in r²SCAN the bands are far from parabolic, so the band mass is rough, and so is a shallow level's depth. Only the nearest neighbours are listed, so longer bonds may be left out.", "In r²SCAN+rVV10 the crystal's bands meet or nearly do, so its step to the valence-band top is rough.", "The remaining notes are on the crystal's structure and ground state.", "Another structure of this formula, one built by analogy with a form of TlBiTe₂, in space group R-3m, lies 45 meV per atom below the crystal.", "The ground state's bands, in r²SCAN+rVV10, touch or overlap only slightly, and that functional can close a real gap."]}, "run_times": {"this_property": ["Our DFT code, r²SCAN single point, 2 runs (4 atoms): 5 s (75 k-points) and 28 s (1,728 k-points) on 4 vCPUs (AMD EPYC).", "Our DFT code, r²SCAN single point with band energies, 3 runs (4 atoms): from 10 s (392 k-points, bands at 11 k-points) to 20 s (392 k-points, bands at 181 k-points) on 4 vCPUs, summing to 42 s.", "Our DFT code, r²SCAN single point with band energies (4 atoms, 392 k-points, bands at 612 k-points): 17 s on 16 vCPUs (AMD EPYC).", "Our DFT code, HSE06 single point with band energies, 3 runs (4 atoms, 108 k-points): from 23 s (bands at 3 k-points) to 55 s (bands at 6 k-points) on 16 vCPUs (Intel Xeon), summing to 1.9 min.", "Our DFT code, r²SCAN DFPT permittivity and Born charges with their ground state (4 atoms, 64 k-points): 2.5 min on 4 vCPUs (Intel Xeon).", "Our DFT code, r²SCAN DFPT Γ-point phonons with their ground state (4 atoms, 64 k-points): 5.5 min on 4 vCPUs (Intel Xeon).", "pydefect, finite-size charge corrections, 14 runs: 2 to 4 s each on 4 vCPUs (Intel Xeon), summing to 35 s.", "Its runs, timed or not, include those on the perfect crystal, and the semilocal search for the defect's structures."]}}